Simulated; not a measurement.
{"formula": "Gd4BCl5", "space_group": "C2/m", "property": "altermagnetism and spin splitting", "method": {"name": "r²SCAN+rVV10", "program": "dft", "known_error": "Its classing of a given order agreed with a second analysis for all 137 antiferromagnets in our tests, so it is as sure as the calculated order and structure."}, "notes": ["The remaining notes are on the crystal's structure and ground state.", "Without a U, r²SCAN+rVV10 can turn an insulating oxide or halide with moments into a metal."], "caution": "The crystal's structure or ground state is in some doubt; see the notes after the results.", "structure": {"cell": {"a": 17.156, "b": 3.846, "c": 7.83, "beta": 105.02}, "sites": [["Gd", "4i", 0.1512, 0, 0.0878], ["Gd", "4i", 0.501, 0, 0.2221], ["B", "2a", 0, 0, 0], ["Cl", "2c", 0, 0, 0.5], ["Cl", "4i", 0.3289, 0, 0.1627], ["Cl", "4i", 0.3301, 0, 0.6518]], "relaxed_in": "r²SCAN+rVV10", "starting_structure": "a calculated one from the Open Quantum Materials Database"}, "values": {"is_altermagnet": false, "largest_spin_moment_within_a_sphere_μB": 7.08}, "ground_state": {"method": "r²SCAN+rVV10", "program": "dft", "energy_above_hull_meV_per_atom": 0, "magnetic_order": "antiferromagnetic"}, "notes_on_the_results": {"notes": ["In the calculated order, spins are parallel out to 3.85 Å, and opposed in all of the Gd2–Gd2 pairs at 4.36 Å and in all of the Gd1–Gd1 pairs at 4.42 Å. An element's sites are numbered as they come in the structure. The real crystal's pattern can be another.", "It isn't an altermagnet, since a translation takes one spin's atoms to the other's, which makes the two spins' bands the same at every k-point. None of the orders that were searched is one.", "The remaining notes are on the crystal's structure and ground state.", "r²SCAN+rVV10 can choose the wrong magnetic order in a metal."]}}